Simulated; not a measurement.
{"formula": "YScAu2Ga2", "space_group": "P-3m1", "property": "optical response and colour of a metal", "method": {"name": "r²SCAN", "program": "dft", "known_error": "In our tests on 21 metals, its reflectance near 633 nm missed the measured one by 4 percentage points in the median, but by 19 to 28 in copper, TiN and AuAl₂, and in an earlier test by 38 in VN."}, "notes": ["The spectrum is that of independent particles, without local fields or spin–orbit coupling. The free electrons' damping isn't calculated, but taken as 0.1 eV. The transitions between bands are smeared by 0.1 eV, and their lifetimes, which would smooth peaks and dips, are left out.", "A reflectance is a flat surface's at normal incidence, and the colour is that of its mirror reflection in daylight. They and ε are means over polarisations. The film is free-standing and has that mean ε, and the sunlight is AM1.5G. The sphere is far smaller than the wavelength, and a value for a range is a mean over photon energy.", "r²SCAN puts the filled d bands of Au too high, so any transitions from them begin too low, in a true metal by some tenths of an eV.", "The lowest plasmon is taken as the first energy at which ε₁ rises through zero with an ε₂ under 2, or under 5 if that zero is sharp. The strongest peak of energy loss can lie far higher. Over 8 eV ε₁ often grazes zero, so the plasmon can be many eV wide, and another zero could have counted. Its energy hasn't been tested against measurement."], "structure": {"cell": {"a": 4.434, "c": 6.888}, "sites": [["Y", "1a", 0, 0, 0], ["Sc", "1b", 0, 0, 0.5], ["Au", "2d", "1/3", "2/3", 0.2796], ["Ga", "2d", "1/3", "2/3", 0.7163]], "relaxed_in": "r²SCAN", "starting_structure": "a calculated one from the Alexandria database"}, "values": {"unscreened_plasma_energy_of_free_electrons_eV": 4.32, "least_unscreened_plasma_energy_over_polarisations_eV": 4.18, "polarisation_of_plasmon_and_onset": "none, as they are those of the mean ε", "lowest_plasmon_eV": 13.19, "interband_onset_eV": null, "reflectance_percent": {"450 nm": 43, "550 nm": 50, "633 nm": 51, "650 nm": 50}, "permittivity_at_633_nm": {"ε1": 1.9, "ε2": 17}, "interband_ε2": {"0.5 eV": 23, "0.75 eV": 28, "1 eV": 27, "1.25 eV": 29, "1.5 eV": 22, "2 eV": 17, "3 eV": 10, "5 eV": 11}, "colour_CIELAB": {"L*": 76, "a*": -2, "b*": 7, "C*": 7}, "sunlight_absorbed_by_an_opaque_piece_percent": 46, "daylight_through_a_10_nm_film_percent": 29, "width_of_hyperbolic_range_eV": 0.0, "absorption_of_a_small_sphere_in_water_um2_per_um3": {"400 to 700 nm": 19, "700 to 1350 nm": 5.9}, "mean_interband_ε2_from_800_to_2500_nm": 27}, "ground_state": {"method": "r²SCAN", "program": "dft", "energy_above_hull_meV_per_atom": 6, "magnetic_order": "none"}, "notes_on_the_results": {"notes": ["The free electrons' plasma energy is 4.32 eV (4.4 across c and 4.2 along c). The mean ε₁ first rises through zero at 0.82 eV, but with an ε₂ of 33 that is too damped to count as a plasmon. The lowest zero that is sharp, or has little loss, is the plasmon at 13.19 eV. By axis, the lowest plasmons are: none under 8 eV (a zero at 0.99 eV is too damped) across c and 7.45 eV (a zero at 0.56 eV is too damped) along c.", "Up to 8 eV, the mean ε₂ of the transitions between bands has local peaks of 31 at 0.9 eV and 11 at 5.0 eV. It is already over 1 at 0.3 eV, the lowest energy that is looked at, so no onset is given. A clear window, in which it stays under 1 just above the plasmon, is looked for only where the plasmon lies under 5 eV.", "At 633 nm, by axis, ε is 4.7 + 19i across c and −3.7 + 13i along c. Depending on the polarisation, it reflects 49% across c and 53% along c, a contrast of 4 points.", "The absorption of a small sphere of it in water has no strong, clear peak between 0.5 and 5 eV, but rises to 44 μm² per μm³ by 5 eV. The sphere's plasmon needs ε₁ near −3.5 and a small ε₂.", "From 1.00 eV to 2.26 eV, ε₁ is negative for one polarisation and positive for another, and that is the widest of several such stretches. But to count as hyperbolic it has to be larger in size than ε₂ in both, and no such range is 0.05 eV wide. Within that stretch it comes nearest at 1.25 eV, where ε is 11 + 24i across c and −18 + 41i along c."]}, "run_times": {"this_property": ["r²SCAN single point with independent-particle optics (6 atoms, 700 k-points, 89 bands, k·p interpolation between the k-points): 48 s on 4 vCPUs (AMD EPYC)."]}}